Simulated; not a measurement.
{"formula": "K2CuCoCl6", "space_group": "P-1", "property": "Bader charges", "method": {"name": "r²SCAN+U (U = 2.3 eV on Co), with Bader's analysis of the density", "program": "our DFT code", "known_error": "In our tests on over 100 crystals, our DFT code's and VASP's mean charges of an element differed by 0.01 e in the median, and by about 0.3 e at most, in perchlorates, where our DFT code's match a calculation with all the electrons."}, "notes": ["Sites are numbered by element in the order of the structure's list, and are given only where an element's atoms differ by 0.05 e or more.", "A Bader charge is not an oxidation state: in a salt it's usually smaller, and in an alloy it also counts how the atoms share the space.", "Our own script averages the atoms' charges, and gives any maximum of the density on a bond between two like atoms of a non-metal or metalloid to those atoms.", "The remaining notes are on the crystal's structure and ground state.", "The crystal's structure is within 0.1 Å of space group I4/m.", "r²SCAN binds monovalent Cu in halides too weakly against divalent Cu and the metal, by 0.3 to 0.5 eV for each Cu atom in our tests against measurement. So it makes the real CuCl, CuBr and CuI unstable, and halides with less Cu too stable.", "r²SCAN+U can choose the wrong magnetic order, or give one to a crystal that really has none.", "With a U, an order of the d orbitals can distort a crystal far more than it really does."], "caution": "The crystal's structure or ground state is in some doubt; see the notes after the results.", "structure": {"cell": {"a": 6.616, "b": 6.646, "c": 7.055, "alpha": 117.95, "beta": 117.57, "gamma": 90.15}, "sites": [["K", "2i", 0.2499, 0.7495, 0.5001], ["Cu", "1a", 0, 0, 0], ["Co", "1e", 0.5, 0.5, 0], ["Cl", "2i", 0.1827, 0.7063, 0.9952], ["Cl", "2i", 0.2773, 0.2743, 0.5541], ["Cl", "2i", 0.2944, 0.1855, 0.0018]], "relaxed_in": "r²SCAN+U (U = 2.3 eV on Co)", "starting_structure": "a calculated one from the Alexandria database"}, "values": {"mean_charges_e": {"K": 0.88, "Cu": 1.01, "Co": 1.28, "Cl": -0.67}, "charges_of_unlike_sites_e": {"Cl1": -0.65, "Cl2": -0.73, "Cl3": -0.65}, "mean_basin_volumes_Å3": {"K": 21.0, "Cu": 11.3, "Co": 10.6, "Cl": 28.2}}, "ground_state": {"method": "r²SCAN+U", "program": "our DFT code", "energy_above_hull_meV_per_atom": 23, "magnetic_order": "antiferromagnetic"}, "notes_on_the_results": {"notes": ["The remaining notes are on the crystal's structure and ground state.", "The crystal's relaxation began in space group I4/m with 10 atoms in the primitive cell, and didn't keep that symmetry.", "The crystal has moments on Cu, which has no U, and in our tests on such compounds the gap in r²SCAN+U was typically a third of HSE06's."]}, "run_times": {"this_property": ["Our DFT code, r²SCAN+U single point with Bader charges (20 atoms, 90 k-points, spin-polarised): 60 s on 16 vCPUs (Intel Xeon)."]}}